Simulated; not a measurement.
{"reaction": "MgCpH → MgCp + H", "what": "Loss of H from (cyclopentadienyl)hydridomagnesium as a radical, in the gas", "ligands": {"Cp": "cyclopentadienyl"}, "about": "Each species is calculated as one uncharged molecule in vacuum, in its lowest form found, whatever its form in a real solid, liquid or vapour. Molecules are chosen to fill series, and some have never been made.", "series": ["Loss of X from MgCpX as a radical, in the gas", "Loss of H from MgHZ as a radical, in the gas"], "method": {"program": "The DFT code, in Gaussian basis sets, with all electrons and scalar relativity (X2C).", "structures": "Shapes, conformers and spins were searched with the learned potential OrbMol-v2. The lowest few of each spin were then relaxed in PBE0-D3(BJ), which also gave the harmonic vibrations. That used x2c-TZVPPall on C and H, and the energies' basis on other atoms.", "energies": "Single points on those structures, each with a search for lower electronic states, in x2c-TZVPPall (quadruple zeta from K on) with added diffuse functions, and with no counterpoise correction. Open shells are unrestricted, and so is a singlet where that lowers it. Each species has the spin that is lowest in ωB97M-V, which is the main method. ωB97M(2) is a double hybrid.", "CCSD(T)": "On restricted Hartree–Fock orbitals, in x2c-TZVPPall, plus MP2's change on going to x2c-QZVPPall with added diffuse functions. Hf to Hg instead have cc-pwCVTZ-PP and cc-pwCVQZ-PP, with core potentials. The valence is correlated, with any shells just under it, and the rest is frozen. It isn't extrapolated to a complete basis.", "thermal_terms": "An ideal gas at 1 bar, of rigid rotors with PBE0-D3(BJ)'s unscaled harmonic vibrations. The entropy of modes under about 100 cm⁻¹ is damped by Grimme's formula. Only one conformer counts, so entropies and free energies of floppy molecules are rough. All the methods share these terms, and the spin–orbit shift.", "charges_and_bond_orders": "Intrinsic charges and spin populations come from the DFT code's own form of intrinsic atomic orbitals, and bond orders are Wiberg–Mayer indices in similar orbitals.", "spin_orbit_coupling": "Only degenerate radicals' first-order lowering is counted, from their PBE0 orbitals, or for a free atom from the DFT code's built-in PBE atom."}, "check_against_measurements": "This reaction counts as unchecked, as the check had too few cases like it. On 36 measured main-group bond enthalpies (nearly all to H, halogens or alkyls, and none of them to Ga or In), ωB97M-V is off by a mean of 10 kJ/mol (3.1%), and passes the marks that were set beforehand.", "check_of_the_search": "Of 139 random reactions that were searched again, with 2.5 times the effort and other random starts, 0 of 263 species and 2 of 32 saddles came out over 4 kJ/mol lower. The largest fall in a barrier was 41 kJ/mol (13%). The reaction enthalpies moved by a mean of 0.1 kJ/mol (0.04%). That leaves out 1 whose repeat hadn't ended.", "products_less_reactants": {"enthalpy_at_298_K_kJ_per_mol": {"ωB97M-V": 309.3, "PBE0-D3(BJ)": 280.7, "r²SCAN-D4": 285.6, "ωB97M(2)": 289.7, "CCSD(T)": 297.8}, "agreement": "The 5 values agree on its sign. They span 29 kJ/mol, or 9% of ωB97M-V's.", "its_parts_kJ_per_mol": {"ωB97M-V electronic energy": 319.0, "spin–orbit shift": 0.0, "PBE0-D3(BJ) zero-point energy": -14.0, "heating to 298 K": 4.3}, "PBE0-D3(BJ)_entropy_at_298_K_J_per_mol_K": 110, "ωB97M-V_Gibbs_energy_at_1_bar_kJ_per_mol": {"298 K": 277, "500 K": 254, "700 K": 231}, "D3(BJ)_dispersion's_part_of_PBE0's_value_kJ_per_mol": 1.5}, "the_broken_bond_in_PBE0-D3(BJ)": {"ligand": "H", "distances_Å": {"Mg–H": 1.696}, "bond_order": 0.67, "relaxed_force_constant_N_per_m": 151, "ligand's_intrinsic_charge_e": -0.54, "ligand's_Bader_charge_e": -0.75, "electronic_energy_to_part_the_unrelaxed_fragments_kJ_per_mol": 290, "their_relaxation_afterwards_kJ_per_mol": {"the rest": -1, "the ligand": 0}}, "ceilings_on_the_rate": {"method": "A rough ceiling, as no path was searched: the equilibrium constant, times the rate at which the two products would rejoin if every collision of hard spheres 5 Å across did so, and at most kT/h. A barrier to rejoining, a change of spin or the need to line up makes the real rate lower, perhaps by powers of ten. It's the forward rate alone, in the high-pressure limit, so a small molecule at a reactor's pressure can be far slower, and a surface far faster. The rates aren't checked against measurements, and an error of 10 kJ/mol changes one 8-fold at 300 °C. The methods share their entropies, whose error can be tenfold too, and isn't in the spread.", "200 °C": {"log10_of_the_rate_per_s": {"ωB97M-V": -17.8, "PBE0-D3(BJ)": -14.6, "r²SCAN-D4": -15.2, "ωB97M(2)": -15.6, "CCSD(T)": -16.5}, "spread_across_methods_in_powers_of_ten": 3.2, "in_ωB97M-V": {"set_by": "the products' parting", "ΔH_kJ_per_mol": 310, "log10_of_the_prefactor_of_exp(−ΔH/RT)_per_s": 16.5}}, "300 °C": {"log10_of_the_rate_per_s": {"ωB97M-V": -11.9, "PBE0-D3(BJ)": -9.2, "r²SCAN-D4": -9.7, "ωB97M(2)": -10.1, "CCSD(T)": -10.8}, "spread_across_methods_in_powers_of_ten": 2.6, "in_ωB97M-V": {"set_by": "the products' parting", "ΔH_kJ_per_mol": 311, "log10_of_the_prefactor_of_exp(−ΔH/RT)_per_s": 16.5}}, "400 °C": {"log10_of_the_rate_per_s": {"ωB97M-V": -7.7, "PBE0-D3(BJ)": -5.5, "r²SCAN-D4": -5.8, "ωB97M(2)": -6.2, "CCSD(T)": -6.8}, "spread_across_methods_in_powers_of_ten": 2.2, "in_ωB97M-V": {"set_by": "the products' parting", "ΔH_kJ_per_mol": 311, "log10_of_the_prefactor_of_exp(−ΔH/RT)_per_s": 16.4}}}, "species": [{"species": "MgCpH", "name": "(cyclopentadienyl)hydridomagnesium", "formula": "C5H6Mg", "spin": "singlet", "starts_relaxed": {"by the learned potential": 24, "by DFT, until clearly higher": 1}, "in_PBE0-D3(BJ)": {"bonds_to_the_centre": [{"ligand": "Cp", "count": 1, "binds": "by 5 of its 5 possible donor atoms", "distances_Å": {"Mg–C": [2.318, 2.318, 2.318, 2.319, 2.319]}, "sum_of_those_bonds'_orders": 0.26, "ligand's_intrinsic_charge_e": -0.92}, {"ligand": "H", "count": 1, "distances_Å": {"Mg–H": 1.696}, "bond_order": 0.67, "relaxed_force_constant_N_per_m": 151, "ligand's_intrinsic_charge_e": -0.54}], "angles_degrees": {"Cp–Mg–H": [180]}, "centre's_charge_e": {"intrinsic": 1.46, "Bader": 1.6}, "dipole_moment_D": 1.22, "highest_filled_level_eV": -7.03, "orbital_gap_eV": 6.78, "zero_point_energy_kJ_per_mol": 233.4, "entropy_at_298_K_J_per_mol_K": 300, "strongest_harmonic_infrared_bands_[cm⁻¹,km/mol]": [[311, 353], [402, 22], [804, 228], [1033, 53], [1628, 228]], "atoms_Å": "Mg 0.000 0.000 0.000; C -1.897 -1.184 -0.610; C -0.800 -1.733 -1.315; C -0.292 -0.735 -2.180; C -1.075 0.431 -2.009; C -2.067 0.153 -1.039; H -2.511 -1.703 0.111; H -0.430 -2.744 -1.227; H 0.533 -0.850 -2.867; H -0.953 1.361 -2.543; H -2.834 0.834 -0.703; H 1.047 0.528 1.225"}}, {"species": "MgCp", "name": "(cyclopentadienyl)magnesium", "formula": "C5H5Mg", "spin": "doublet", "⟨S²⟩_in_ωB97M-V": 0.75, "starts_relaxed": {"by the learned potential": 24, "by DFT, until clearly higher": 1}, "in_PBE0-D3(BJ)": {"bonds_to_the_centre": [{"ligand": "Cp", "count": 1, "binds": "by 5 of its 5 possible donor atoms", "distances_Å": {"Mg–C": [2.349, 2.349, 2.351, 2.352, 2.353]}, "sum_of_those_bonds'_orders": 0.27, "ligand's_intrinsic_charge_e": -0.94}], "centre's_charge_e": {"intrinsic": 0.94, "Bader": 0.89}, "centre's_intrinsic_spin_population": 0.94, "dipole_moment_D": 0.46, "highest_filled_level_eV": -4.89, "orbital_gap_eV": 2.96, "zero_point_energy_kJ_per_mol": 219.4, "entropy_at_298_K_J_per_mol_K": 295, "strongest_harmonic_infrared_bands_[cm⁻¹,km/mol]": [[383, 48], [802, 247], [1033, 30], [1156, 8], [1470, 5]], "atoms_Å": "Mg 0.000 0.000 0.000; C -0.815 2.184 -0.316; C 0.221 2.251 0.643; C 1.426 1.867 0.013; C 1.135 1.562 -1.337; C -0.250 1.758 -1.540; H -1.852 2.436 -0.150; H 0.114 2.563 1.672; H 2.402 1.834 0.474; H 1.850 1.255 -2.087; H -0.779 1.628 -2.472"}}, {"species": "H", "name": "hydrogen atom", "formula": "H", "smiles": "[H]", "spin": "doublet", "⟨S²⟩_in_ωB97M-V": 0.75}], "run_times": ["search over shapes, conformers and spins, with the learned potential OrbMol-v2, 2 runs (11 to 12 atoms): 19 to 33 s each on 4 vCPUs (AMD EPYC).", "PBE0-D3(BJ) relaxations and vibrations, in the DFT code, 3 runs (1 to 12 atoms): 4 to 96 s each on 4 vCPUs (AMD EPYC, Intel Xeon).", "single points in four functionals, with PBE0's charges and bond orders, in the DFT code, 3 runs (1 to 12 atoms): 7 to 87 s each on 4 vCPUs (AMD EPYC, Intel Xeon).", "CCSD(T) in a triple-zeta basis, and MP2 in a quadruple-zeta one, in the DFT code, 2 runs (11 to 12 atoms): 42 to 84 s each on 16 vCPUs (AMD EPYC).", "CCSD(T) in a triple-zeta basis, and MP2 in a quadruple-zeta one, in the DFT code (1 atoms): 2 s on 4 vCPUs (AMD EPYC).", "PBE0-D3(BJ) single points of the two unrelaxed fragments, in the DFT code (11 atoms): 7 s on 4 vCPUs (AMD EPYC)."]}